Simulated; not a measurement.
{"material": "amorphous MgAl₂O₄", "defect": "Hf in place of Al", "method": "These results are calculated by density functional theory, in the hybrid HSE06 unless a key names another functional. The film is modelled by 6 periodic cells, with no surface, which were chosen from 8 for a low energy and a wide gap. First the learned potential PET-MAD-S 1.6 quenched them from the melt at about 60 K/ps, with springs to keep hot anions from pairing. r²SCAN then aged each by keeping whichever of over 100 local disturbances lowered it, and r²SCAN+rVV10 relaxed it to zero stress. Plain r²SCAN then relaxed its atoms once more. Each site is a random Al atom of a cell. The film only relaxes about the defect, and isn't melted or annealed with it, so an impurity that was there during growth may be bonded otherwise. Our plane-wave PAW DFT code relaxed each charge at fixed volume and spin, first in r²SCAN (500 eV) from distorted starts and from the neighbouring charges' structures, and then in HSE06 (450 eV) from the best of those, at the k-point (¼, ¼, ¼), with Γ too for the band edges. Spin–orbit coupling and zero-point motion are left out. Charged cells have Kumagai and Oba's correction, and vertical levels that of Gake et al., both in our own code, with the film's dielectric constants from perturbation theory in r²SCAN, at Γ in one to three of its cells.", "known_error": "In our tests, mostly on vacancies, H and main-group guests in oxides and nitrides, a site's thermodynamic level in HSE06 moved by 0.05 eV in VASP at the same structures (root mean square), by 0.2 in a cell four times as large, and by 0.2 with 60% more starts, which moved a mean of six sites by 0.1. Most hardly moved, and a few by 1 eV or more. Those starts moved HSE06's vertical levels by 0.4 eV, and formation energies in both HSE06 and r²SCAN by 0.2, apart from two sites in Si₃N₄. Where we compared them, HSE06's gaps of such cells lay from about 1.5 eV under measured ones (SiO₂ and AlN) to about 1 over (Nb₂O₅), so whether a level near an edge is in a real film's gap isn't settled.", "check_against_measurements": "In HSE06, eleven vertical levels in amorphous oxides were 0.9 eV from measured absorption, photoemission and detrapping energies (root mean square), which misses our bar of 0.6, though an absorption also has the attraction that these leave out. The error in a change was 1.2 eV, against 2.1 for predicting none. HSE06's thermodynamic levels in two silicate glasses failed against redox potentials in melts: under 80% of pairs were in order, and changes were worse than predicting none. A melt compensates each charge and these cells don't, and the errors follow the defect's charge, by about 1 eV for each unit.", "definitions": "A level is the Fermi level at which two relaxed charges are equal in energy, whatever barrier lies between them. A vertical level keeps the atoms of its first charge, and has no attraction between electron and hole. Each method's edges are its own highest filled and lowest empty levels of the same cell with nothing added. They can be tail states, and they and the film's own traps can lie on the miscoordinated atoms that a fast quench leaves. U is the level at which a charge gains an electron less that at which it loses one. It is given only at sites where every carrier is on or beside the defect, and the spin on the Hf changes in both steps with no bond between anions made or broken, so its mean needn't be the difference of the mean levels. A carrier counts as spread if under about half of it lies in a sphere of 15 atoms' volume. So small a cell can't hold a shallow, hydrogen-like state. A state with no unpaired electron is spin-restricted. Each method has its own state of each charge, which is the lowest that it found, except that one with a spread carrier has to be 0.7 eV lower to count, and one with a carrier trapped elsewhere 0.5 eV. Charges that weren't tried can be lower, as the film itself can trap further carriers. A bond is any contact within 0.45 Å of the covalent radii's sum that no third atom bridges at over 80°. Formation energies have the Fermi level at the method's own valence edge, and exchange atoms with hcp Hf and fcc Al. They leave out what the glass itself gained, where undoing the defect shows a gain. If the Hf held all the change, its formal valence would be the charge plus 3. An atom's spin or share is that in its Voronoi cell.", "charges_tried": ["+1", "0", "−1"], "site": "6 of 6", "place_angstrom": [1.21, 2.28, 7.05], "bonds_of_the_Al_that_was_there_in_r2scan": "O at 1.71, O at 1.77, O at 1.78, O at 1.81 Å", "the_host_cells_atoms_by_number_of_bonds_in_r2scan": {"Al": {"4": 23, "5": 6, "6": 1}, "Mg": {"4": 3, "5": 10, "6": 2}, "O": {"2": 1, "3": 36, "4": 23}}, "structure_before_relaxing_made_from_the_r2scan_host": {"lattice_angstrom": [[10.777, 0.455, 0.009], [0.46, 10.719, 0.26], [0.009, 0.255, 10.437]], "positions_angstrom": {"Al1": [5.58, 5.84, 9.17], "Al2": [3.42, 5.68, 2.55], "Al3": [3.19, 7.6, 10.4], "Al4": [10.91, 7.43, 4.45], "Al5": [8.45, 6.9, 9.33], "Al6": [9.54, 1.16, 0.2], "Al7": [2.92, 4.73, 9.94], "Al8": [7.82, 10.44, 2.09], "Al9": [3.44, 0.63, 5.79], "Al10": [1.06, 5.34, 6.93], "Al11": [5.1, 0.59, 8.4], "Al12": [5.46, 10.96, 3.28], "Al13": [6.69, 5.85, 2.71], "Al14": [5.14, 2.85, 4.36], "Al15": [1.05, 9.65, 5.52], "Al16": [4.01, 3.77, 7.15], "Al17": [10.53, 1.83, 4.26], "Al18": [8.96, 7.82, 1.98], "Al19": [1.14, 8.8, 1.33], "Al20": [8.56, 9.92, 9.48], "Al21": [2.88, 5.2, 4.97], "Al22": [10.39, 8.37, 7.39], "Al23": [2.62, 1.91, 9.52], "Al24": [9.21, 4.4, 7.42], "Al25": [1.63, 0.43, 1.91], "Al26": [6.62, 8.29, 3.85], "Al27": [11.25, 3.87, 10.9], "Al28": [7.09, 1.99, 6.51], "Al29": [5.28, 3.91, 1.31], "Mg30": [6.42, 8.4, 0.44], "Mg31": [6.76, 9.64, 7.0], "Mg32": [8.61, 10.13, 4.85], "Mg33": [3.24, 8.6, 4.04], "Mg34": [9.54, 4.7, 3.35], "Mg35": [6.44, 4.97, 5.8], "Mg36": [7.59, 2.41, 3.0], "Mg37": [1.14, 10.15, 9.04], "Mg38": [9.51, 1.0, 7.07], "Mg39": [8.37, 6.99, 5.31], "Mg40": [8.75, 4.52, 0.59], "Mg41": [4.3, 10.02, 1.06], "Mg42": [0.45, 5.89, 0.9], "Mg43": [6.89, 3.56, 8.7], "Mg44": [2.75, 2.63, 2.42], "O45": [10.46, 10.87, 4.7], "O46": [2.54, 9.39, 2.22], "O47": [1.3, 1.29, 8.51], "O48": [1.77, 8.66, 10.11], "O49": [1.33, 8.23, 4.53], "O50": [3.48, 6.61, 4.06], "O51": [3.31, 3.4, 8.81], "O52": [2.79, 4.26, 3.44], "O53": [5.02, 10.57, 7.17], "O54": [6.17, 4.46, 10.26], "O55": [7.74, 4.51, 2.29], "O56": [11.22, 9.96, 7.28], "O57": [10.61, 4.61, 1.73], "O58": [6.79, 0.56, 3.42], "O59": [9.0, 8.45, 8.53], "O60": [0.23, 3.79, 7.29], "O61": [2.77, 5.04, 6.8], "O62": [7.05, 7.43, 2.1], "O63": [9.5, 6.68, 3.57], "O64": [8.37, 9.09, 3.19], "O65": [1.2, 4.74, 10.0], "O66": [4.53, 8.32, 0.25], "O67": [2.71, 10.2, 5.5], "O68": [9.26, 2.89, 3.88], "O69": [8.2, 11.1, 6.63], "O70": [6.72, 2.97, 5.14], "O71": [2.91, 2.23, 6.52], "O72": [7.25, 8.64, 5.49], "O73": [3.59, 3.76, 0.94], "O74": [3.87, 0.73, 9.61], "O75": [3.85, 6.18, 9.47], "O76": [6.9, 10.19, 9.01], "O77": [8.41, 9.19, 0.7], "O78": [9.37, 0.44, 9.09], "O79": [1.0, 5.57, 5.15], "O80": [8.39, 5.31, 6.21], "O81": [0.62, 10.52, 1.11], "O82": [8.37, 2.8, 7.48], "O83": [9.88, 8.12, 5.76], "O84": [5.13, 9.24, 3.8], "O85": [0.14, 1.45, 6.0], "O86": [4.4, 1.28, 4.47], "O87": [6.14, 10.24, 1.61], "O88": [1.12, 1.51, 3.17], "O89": [9.79, 3.11, 10.33], "O90": [4.51, 4.16, 5.38], "O91": [5.55, 2.85, 2.65], "O92": [8.17, 1.18, 1.26], "O93": [6.62, 6.41, 4.37], "O94": [2.45, 6.37, 1.26], "O95": [9.14, 6.56, 0.51], "O96": [6.7, 7.16, 9.39], "O97": [1.72, 1.91, 0.62], "O98": [0.48, 6.57, 7.94], "O99": [3.46, 0.77, 2.1], "O100": [5.12, 5.5, 2.06], "O101": [5.79, 2.13, 7.78], "O102": [8.58, 5.16, 8.91], "O103": [5.59, 4.83, 7.69], "O104": [10.78, 8.09, 1.86], "Hf105": [1.21, 2.28, 7.05]}}, "gap_in_hse06_ev": 5.0, "gap_in_r2scan_ev": 3.91, "levels": [{"charges": "+1/0", "above_valence_edge_in_hse06_ev": 4.92, "below_conduction_edge_in_hse06_ev": 0.09, "above_valence_edge_in_r2scan_ev": 4.01}, {"charges": "0/−1", "above_valence_edge_in_hse06_ev": 5.26, "below_conduction_edge_in_hse06_ev": -0.26, "above_valence_edge_in_r2scan_ev": 4.42, "notes_on_hse06": ["Here it lies above the conduction edge, so charge −1 is at best metastable."]}], "vertical_levels": [{"from_charge": "0", "to_charge": "+1", "above_valence_edge_in_hse06_ev": 3.6, "below_conduction_edge_in_hse06_ev": 1.4}, {"from_charge": "−1", "to_charge": "0", "above_valence_edge_in_hse06_ev": 3.64, "below_conduction_edge_in_hse06_ev": 1.37}], "u_by_charge_in_hse06_ev": {"0": 0.34}, "states_in_hse06": [{"charge": "+1", "unpaired_electrons": 0, "lowest_of_the_charges_tried_at_fermi_levels": "below 4.92 eV", "formation_energy_in_r2scan_ev": -2.49, "correction_included_in_hse06_ev": 0.48, "bonds_of_the_added_Hf": "O at 1.94, O at 1.97, O at 1.99, O at 2.06, O at 2.33, O at 2.39 Å", "unpaired_electrons_tried_in_either_method": [0], "starts": {"HSE06": 1, "r²SCAN": 7}, "largest_force_ev_per_angstrom": 0.034, "relaxed_positions_of_atoms_that_moved_over_0.15_angstrom": {"Al9": [3.58, 0.49, 5.78], "Al10": [1.01, 5.51, 6.79], "Al16": [4.15, 3.65, 7.12], "Al23": [2.83, 2.04, 9.85], "Al24": [9.06, 4.48, 7.4], "O45": [10.45, 10.97, 4.96], "O47": [1.47, 1.33, 8.77], "O51": [3.18, 3.41, 8.72], "O60": [0.02, 4.12, 7.28], "O61": [2.54, 4.58, 6.65], "O71": [3.21, 2.08, 6.53], "O73": [3.65, 3.45, 0.71], "O74": [4.02, 0.81, 9.7], "O79": [1.05, 5.64, 5.02], "O80": [8.23, 5.36, 6.21], "O83": [9.98, 7.97, 5.86], "O85": [0.24, 1.64, 6.11], "O88": [1.18, 1.43, 3.32], "O94": [2.49, 6.21, 1.12], "O97": [1.67, 1.88, 0.8], "O98": [0.9, 6.77, 7.9], "Hf105": [1.45, 2.62, 7.28]}}, {"charge": "0", "unpaired_electrons": 1, "carriers": "on or beside the defect", "lowest_of_the_charges_tried_at_fermi_levels": "above 4.92 eV", "formation_energy_in_r2scan_ev": 1.53, "bonds_of_the_added_Hf": "O at 1.95, O at 2.06, O at 2.08, O at 2.11, O at 2.33, O at 2.62 Å", "atoms_with_most_spin": [{"atom": "Hf105", "spin": 0.51}], "unpaired_electrons_tried_in_either_method": [1], "starts": {"HSE06": 1, "r²SCAN": 10}, "largest_force_ev_per_angstrom": 0.012, "relaxed_positions_of_atoms_that_moved_over_0.15_angstrom": {"Al4": [10.9, 7.55, 4.23], "Al9": [3.58, 0.53, 5.82], "Al10": [0.96, 5.55, 6.73], "Al24": [9.03, 4.52, 7.42], "O47": [1.48, 1.09, 8.45], "O53": [5.13, 10.45, 7.2], "O60": [-0.04, 4.17, 7.13], "O61": [2.5, 4.65, 6.67], "O71": [3.31, 2.1, 6.63], "O79": [1.03, 5.69, 4.96], "O80": [8.14, 5.45, 6.31], "O81": [0.56, 10.49, 1.25], "O85": [0.05, 1.59, 6.06], "O98": [0.8, 6.82, 7.83], "O104": [10.83, 8.04, 2.13], "Hf105": [1.36, 2.66, 7.04]}}, {"charge": "−1", "unpaired_electrons": 0, "carriers": "on or beside the defect", "formation_energy_in_r2scan_ev": 5.95, "correction_included_in_hse06_ev": -0.07, "bonds_of_the_added_Hf": "O at 1.99, O at 2.07, O at 2.08, O at 2.10, O at 2.44, O at 2.58, Al at 3.24 Å", "other_minima": [{"uncorrected_energy_over_this_in_hse06_ev": -0.47, "unpaired_electrons": 0, "carriers": "some trapped elsewhere in the film"}, {"uncorrected_energy_over_this_in_hse06_ev": 0.01, "unpaired_electrons": 2, "carriers": "some trapped elsewhere in the film"}], "unpaired_electrons_tried_in_either_method": [0, 2], "starts": {"HSE06": 3, "r²SCAN": 17}, "largest_force_ev_per_angstrom": 0.047, "relaxed_positions_of_atoms_that_moved_over_0.15_angstrom": {"Al4": [10.9, 7.54, 4.18], "Al10": [0.95, 5.54, 6.71], "Al24": [9.02, 4.52, 7.41], "Al27": [11.29, 3.81, 10.37], "Mg34": [9.63, 4.65, 3.13], "Mg37": [1.19, 9.97, 8.95], "Mg44": [2.58, 2.69, 2.31], "O47": [1.69, 0.84, 8.35], "O48": [1.65, 8.58, 10.22], "O57": [10.67, 4.49, 1.48], "O60": [-0.05, 4.17, 7.11], "O61": [2.51, 4.68, 6.68], "O65": [1.25, 4.98, 9.91], "O71": [3.2, 2.17, 6.53], "O74": [4.01, 0.87, 9.73], "O79": [1.03, 5.7, 4.94], "O80": [8.14, 5.48, 6.33], "O81": [0.52, 10.46, 1.31], "O85": [0.08, 1.63, 6.14], "O89": [9.68, 3.04, 10.24], "O98": [0.75, 6.85, 7.74], "O104": [10.83, 8.04, 2.15], "Hf105": [1.34, 2.64, 7.31]}}]}